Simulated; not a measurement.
{"formula": "Ga2Te3", "space_group": "Cc", "property": "dielectric response", "method": {"name": "r²SCAN perturbation theory for the field, and r²SCAN+rVV10 finite displacements for the vibrations, at 0 K", "program": "dft", "known_error": "In our tests against measurements, in r²SCAN, electronic permittivities of main-group and closed-shell compounds were typically 4% too high (65 crystals), and static ones under 20 were 4% off (85, mostly measured at room temperature)."}, "notes": ["In our tests on crystals that have gaps under 1.5 eV and no Pb or Bi, the electronic permittivity was up to 40% off.", "The indices and the reflectance, at normal incidence, hold well below the gap and above the vibrations, and the polarisability is by Clausius and Mossotti's relation. A single permittivity is a mean over directions, and the single index and the reflectance follow from the mean electronic permittivity. The principal indices are listed lowest first, and the birefringence is their spread.", "Tensors have x along a and y in the plane of a and b, and a Born tensor is that of the atom at its site's listed position, with a row for each direction of the field. An element's sites are numbered in the structure's order.", "The listed frequencies are harmonic, at Γ and transverse, with each degenerate set given once. Stability away from Γ wasn't calculated.", "The static permittivity is for a cell that keeps its shape, so it leaves out any part from a piezoelectric strain.", "The values leave out spin–orbit coupling.", "The remaining notes are on the crystal's structure and ground state.", "Without spin–orbit coupling, a narrow gap in r²SCAN+rVV10 of a compound of Sb, Te, Hg or Tl can be too wide as well as too narrow.", "With spin–orbit coupling a gap in r²SCAN+rVV10 is usually too narrow, so it needn't be nearer the real one than the gap without."], "caution": "Some of these results are doubtful; see the notes after them.", "values": {"static_permittivity": 13.2, "electronic_permittivity": 9.94, "ionic_permittivity": 3.28, "refractive_index": 3.15, "principal_refractive_indices": [3.1, 3.11, 3.247], "birefringence": 0.146, "reflectance_below_the_gap": 0.269, "electronic_polarisability_Å3_per_formula_unit": 27.9, "static_permittivity_tensor": [[12.2, 0, -0.9], [0, 12.3, 0], [-0.9, 0, 15.1]], "electronic_permittivity_tensor": [[9.73, 0, -0.21], [0, 9.61, 0], [-0.21, 0, 10.5]], "born_charges_e": [{"site": "Ga1", "mean": 2.58, "tensor": [[2.67, 0.51, -0.09], [-0.7, 2.47, -0.04], [-0.2, -0.1, 2.59]]}, {"site": "Ga2", "mean": 2.54, "tensor": [[2.49, 0.51, 0.05], [-0.55, 2.5, -0.37], [0.1, 0.38, 2.63]]}, {"site": "Te1", "mean": -1.7, "tensor": [[-2.14, -0.32, -0.06], [-0.35, -1.58, -0.01], [-0.11, -0.19, -1.38]]}, {"site": "Te2", "mean": -1.62, "tensor": [[-2.07, -0.61, -0.3], [-0.45, -1.17, 0.55], [-0.34, 0.6, -1.62]]}, {"site": "Te3", "mean": -1.8, "tensor": [[-0.95, -0.11, 0.41], [0.02, -2.23, 0.15], [0.55, -0.14, -2.22]]}], "infrared_active_frequencies_cm-1": [40, 41, 48, 61, 64, 68, 78, 79, 87, 89, 95, 113, 134, 136, 138, 176, 178, 180, 186, 186, 191, 197, 202, 217, 220, 231, 235], "permittivity_that_each_adds": [0.01, 0.37, 0.11, 0.3, 0.12, 0.0, 0.04, 0.07, 0.0, 0.0, 0.03, 0.05, 0.02, 0.01, 0.0, 0.44, 0.04, 0.5, 0.08, 0.07, 0.23, 0.15, 0.05, 0.18, 0.3, 0.0, 0.12], "other_optical_frequencies_cm-1": [], "highest_polar_longitudinal_frequency_cm-1": 242}, "structure": {"cell": {"a": 7.231, "b": 12.634, "c": 7.21, "beta": 108.83}, "sites": [["Ga", "4a", 0, 0.0866, 0], ["Ga", "4a", 0.0283, 0.2497, 0.5032], ["Te", "4a", 0.1275, 0.4176, 0.3581], ["Te", "4a", 0.1384, 0.2637, 0.8915], ["Te", "4a", 0.1697, 0.0772, 0.3873]], "relaxed_in": "r²SCAN+rVV10", "starting_structure": "a calculated one from the Materials Project"}, "ground_state": {"method": "r²SCAN+rVV10", "program": "dft", "energy_above_hull_meV_per_atom": 0, "magnetic_order": "none"}, "notes_on_the_results": {"notes": ["The least direct gap is only 1.10 eV in r²SCAN+rVV10, whose gaps are usually too narrow, so the electronic permittivity and the figures that grow with it may be too large. In our tests r²SCAN's ε∞ was 7% above measurement in GaAs, but 29% in Cu₂O, whose band edge has d states.", "Of the 3.28 that the ions add to the mean permittivity, 0.50 comes from the vibration at 180 cm⁻¹ (kinetic energy 61% Ga and 39% Te), 0.44 from that at 176 cm⁻¹ (59% Ga and 41% Te) and 0.37 from that at 41 cm⁻¹ (76% Te and 24% Ga). The polar vibrations' mean frequency, weighted by what each adds and taken over inverse squares, is 84 cm⁻¹.", "The lowest optical vibration's kinetic energy is 73% Te and 27% Ga, and the highest one's 76% Ga and 24% Te."]}, "run_times": {"this_property": ["r²SCAN+rVV10 finite-difference Γ-point phonons with their ground state (10 atoms, 80 k-points): 2.4 min on 16 vCPUs (AMD EPYC).", "r²SCAN DFPT permittivity and Born charges with their ground state (10 atoms, 80 k-points, 6×6×6 k-mesh for the density and further k-points of its own for the field's response): 3.3 min on 16 vCPUs (AMD EPYC).", "Together these used 92 vCPU-minutes."]}}